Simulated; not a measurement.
{"formula": "Cu2CdSiSe3S", "space_group": "Cm", "property": "large polarons", "method": {"name": "r²SCAN, by Fröhlich's model and Feynman's solution of it, from the band masses, the Born charges and the vibrations at Γ", "program": "dft", "known_error": "In our tests on six simple semiconductors and halides, the electrons' coupling lay within 20% of the value that follows from measurements in five (listed by Devreese, arXiv:cond-mat/0004497) and was half of it in CuCl (whose measured phonon we took from memory), and holes, edges of d or f bands and compounds of Pb, Bi or Po weren't tested."}, "notes": ["Spin–orbit coupling is left out. Where an edge is made of the levels of Se, other than s levels, it can change that carrier's mass severalfold, and the other values change with the mass.", "Masses are in electron masses, at the polar phonons' energy from each band edge, and α is the Fröhlich coupling. The model leaves out short-range forces, which can trap a carrier whatever its α.", "The remaining notes are on the crystal's structure and ground state.", "r²SCAN puts Cu's and Ag's filled d levels too high, so such a compound's gap is typically 0.6 to 1.1 eV too narrow, and can close."], "caution": "Some of these results are doubtful; see the notes after them.", "values": {"electron_frohlich_coupling": 0.288, "electron_polaron_binding_meV": 7.5, "electron_polaron_mass_m_e": 0.15, "hole_frohlich_coupling": 0.686, "hole_polaron_binding_meV": 18, "hole_polaron_mass_m_e": 0.94, "mean_longitudinal_polar_phonon_meV": 26}, "structure": {"cell": {"a": 7.996, "b": 8.022, "c": 6.658, "beta": 126.3}, "sites": [["Cu", "4b", 0, 0.2357, 0], ["Cd", "2a", 0.4883, 0, 0.4791], ["Si", "2a", 0.9994, 0, 0.4806], ["Se", "2a", 0.6423, 0, 0.2172], ["Se", "4b", 0.1274, 0.2235, 0.7484], ["S", "2a", 0.0897, 0, 0.2321]], "relaxed_in": "r²SCAN", "starting_structure": "a calculated one from the Open Quantum Materials Database"}, "ground_state": {"method": "r²SCAN", "program": "dft", "energy_above_hull_meV_per_atom": 7, "magnetic_order": "none"}, "notes_on_the_results": {"notes": ["ε∞ is 7.99 and ε₀ is 10.7, and 1/ε∞ − 1/ε₀, as a mean over directions, is 0.0320. The longitudinal polar modes that screen most lie between 10 and 58 meV. One mean stands for them only roughly.", "Electrons, at Γ: the conductivity mass is 0.14, and α uses ⟨√m⟩² = 0.14. Summed over the polar modes, α is 0.29, and with a mean phonon of 26 meV the length √(ħ/2mω) is 32.8 Å. The polaron is bound by 7.5 meV, and its mass is 0.15.", "Holes, at Γ: the conductivity mass is 0.82, and α uses ⟨√m⟩² = 0.78, over 2 bands. Summed over the polar modes, α is 0.69, and with a mean phonon of 26 meV the length √(ħ/2mω) is 13.8 Å. The polaron is bound by 17.8 meV, and its mass is 0.94. By direction and band, the masses run from about 0.18 to 2.8 or more, so one mass stands for them only roughly.", "Each band within 0.12 eV of an edge is calculated out to 0.4 Å⁻¹ from it, and interpolated smoothly between the calculated directions. The conductivity mass is from the carriers' mean squared speed in those bands, by Boltzmann's weights. Their kT is set to two fifths of the phonons' energy, so that a parabolic band's current would be carried at that energy.", "For the coupling and the range of masses, a band is taken as a parabola in each direction, which understates α and the polaron's mass where it flattens further out. Where it doesn't reach the phonons' energy, the parabola is fitted where it comes nearest to that, and is rough. In the coupling, a split-off band counts by its Boltzmann factor at 300 K, or is left out if it's over 0.04 eV away and flat in some direction. A polaron's mass is the conductivity mass times the factor that Feynman's whole solution gives for the ellipsoid that best fits its band.", "With so narrow a calculated gap, ε∞ and a light band's mass can be far off, and the polarons' values with them."]}, "run_times": {"this_property": ["r²SCAN DFPT Γ-point phonons, permittivity and Born charges with their ground state (8 atoms, 128 k-points, 432-point k-mesh for the density and further k-points of its own for the field's response): 2.2 min on 16 vCPUs (AMD EPYC).", "r²SCAN single point with band energies, 2 runs (8 atoms, 128 k-points): 14 s (bands at 5 k-points) and 31 s (bands at 105 k-points) on 4 vCPUs (AMD EPYC).", "Together these used 39 vCPU-minutes."]}}